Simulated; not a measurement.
{"property": "XPS core-level shifts at a defect", "host": "zinc-blende AlAs", "formula": "AlAs", "space_group": "F-43m", "defect": "Be on a site of Al next to Te on a site of As", "symbol": "Be_Al–Te_As(0)", "charge": 0, "series": ["Core-level shifts of Be in zinc-blende AlAs", "Core-level shifts of Te in zinc-blende AlAs", "Core-level shifts of the host's atoms around a guest on a site of Al next to Te on a site of As in zinc-blende AlAs"], "method": "Every value is calculated by DFT, and not measured, in the plane-wave PAW program VASP 6.6.1. The cell has 216 sites, on a lattice from r²SCAN in our DFT code, with one mean-value k-point, a cutoff of 320 eV and the PAW files Al_GW, As_GW, Be_GW and Te_GW. The start is the lowest state of this charge in an earlier search of many sites, shapes and spins, in r²SCAN and HSE06. Its relaxation is in the meta-GGA r²SCAN, as a closed shell. That state's bonds, charges and core levels are used to choose at most three atoms, within 5.5 Å of the defect. On that structure, r²SCAN, the screened hybrid HSE06 and the GGA PBEsol give each one's binding energy as the difference of two total energies (ΔSCF), without and with a whole core hole. Its electron leaves the cell, the valence electrons relax, and the atoms and the other core electrons are held. The hole has no spin, and there is no spin–orbit coupling. Such an energy holds a constant of the PAW file, so only its shift is given, from a reference in the same supercell. Our own code aligns each cell with the perfect one by its far atoms' core levels, and takes out the potential of a charged defect's images, as Kumagai and Oba's point charges (Phys. Rev. B 89, 195205) in the crystal's calculated static permittivity. Bader charges are from critic2, with the smooth valence density summed in the whole density's basins, so they can differ from all-electron ones. The warm-ups start from neutral atoms' density, which in a charged cell draws a harmless warning from VASP's mixer (BRMIX).", "definitions": "A positive shift is to a higher binding energy. It's that between two peaks of one sample, with one Fermi level, in the limit of few defects. A defect that moves the Fermi level also moves all the peaks together, which isn't counted. A charged defect's own potential is counted, with no screening by free carriers or by a nearby defect of the other sign. The initial-state part is from the Kohn–Sham core level in the ground state, and the screening part is the rest, which is negative where the electrons screen the hole better than at the reference. The final state is the one that an SCF with a closed shell reached, and there are no satellites, widths or intensities. Few atoms lie beside a dilute defect, so a shift doesn't show that its peak could be seen. A small v is a vacancy.", "lab_check": "This method missed its lab check, whose mark was a mean miss of 25%. On 36 shifts of a host's atom with one or two known bonds changed, r²SCAN's mean miss was 0.63 eV, or 56% of the measured shifts' mean size (59% in HSE06 and 52% in PBEsol). Of the 34 that were measured at 0.3 eV or more, it gave 33 the right sign and 1 almost no shift, but it gave the smaller shift of Si–H in silicon the wrong sign. All are lines of O, C, Si, Ge or As, so no metal's line was checked, and none was measured at a lone defect in a bulk crystal. They are of the same bond at a surface, at an interface or in a film, where its strain, screening and charge differ. Our shift was too large in 13 of the 14 where our defect was charged (mostly O–H), and too small in 15 of the 22 where it was neutral. On 6 shifts between two forms of a guest, mostly in heavily doped or implanted samples, r²SCAN's mean miss was 2.55 eV (89%), with every sign right. Most of that miss is from two shifts in SiO₂ between forms of opposite charge, which it made about 2.5 times too large.", "known_error": "In our tests in r²SCAN, a cell about twice as large moved 35 shifts at 16 charged defects by a mean 0.02 eV (1.5% of their mean size) and at most 0.08, and 12 shifts at 6 neutral ones by a mean 0.04 eV (6%) and at most 0.15, at a deep defect in silicon. A cutoff of 600 eV with harder PAW files for the light elements moved 20 shifts by a mean 0.01 eV (0.7%). Like atoms' core levels in the perfect cells differ by up to 0.04 eV, and mostly by under 0.01, so a shift of under 0.1 eV means little. Searching 61 defects again, with three times the random moves, found a lower state at 7 of their 183 stable charges (4%).", "notes": ["With one k-point, atoms that should be alike beside a deep defect in silicon can differ in their places and shifts, and the most shifted of them is the one given. This host has shown the same error.", "For Be 1s, r²SCAN's initial-state shifts are rough, and so are its screening parts. The whole shifts aren't affected.", "In our tests on a few gas molecules, the frozen core of this PAW file for Al put two Al 2p shifts a mean 0.15 eV (12%) off all-electron ΔSCF's in PySCF."], "lines": [{"line": "Be 1s", "atom": "Be1", "which": "the defect's own Be", "neighbours_in_r²SCAN": "3 As at 2.27 Å and 1 Te at 2.54 Å", "Bader_charge_in_r²SCAN_e": 1.53, "against": "the line of Be_Al(-1) in the same crystal", "note": "With the hole in the reference the far atoms feel only part of the charge that they do of a hole in the perfect crystal (73% in r²SCAN). So some charge may have fallen towards that hole, or another final state may lie close by, and this shift is less sure.", "shift_eV": {"r²SCAN": 0.57, "HSE06": 0.58, "PBEsol": 0.53}, "agreement_between_methods": "The three methods agree on the sign. They span 0.05 eV, or 9% of their mean size.", "alignment_and_images_included_in_r²SCAN_eV": 0.26, "reference_sites_in_r²SCAN": [{"neighbours": "4 As at 2.31 Å", "Bader_charge_e": 1.53}]}, {"line": "Te 3d", "atom": "Te2", "which": "the defect's own Te", "neighbours_in_r²SCAN": "1 Be at 2.54 Å and 3 Al at 2.67 Å", "Bader_charge_in_r²SCAN_e": -1.41, "against": "the line of Te_As(+1) in the same crystal", "shift_eV": {"r²SCAN": -0.51, "HSE06": -0.5, "PBEsol": -0.45}, "agreement_between_methods": "The three methods agree on the sign. They span 0.06 eV, or 12% of their mean size.", "parts_in_r²SCAN_eV": {"initial_state": -0.52, "screening": 0.01}, "alignment_and_images_included_in_r²SCAN_eV": -0.25, "reference_sites_in_r²SCAN": [{"neighbours": "4 Al at 2.69 Å", "Bader_charge_e": -1.42}]}, {"line": "Al 2p", "atom": "Al7", "which": "the Al whose bonds the defect changes most, or one of several such, which is on or near a site of its own, 2.7 Å from the nearest part of the defect", "neighbours_in_r²SCAN": "3 As at 2.44 Å and 1 Te at 2.67 Å", "Bader_charge_in_r²SCAN_e": 1.97, "against": "the line of Al in the perfect crystal", "shift_eV": {"r²SCAN": 0.23, "HSE06": 0.25, "PBEsol": 0.22}, "agreement_between_methods": "The three methods agree on the sign. They span 0.03 eV, or 13% of their mean size.", "parts_in_r²SCAN_eV": {"initial_state": 0.24, "screening": -0.01}, "alignment_and_images_included_in_r²SCAN_eV": 0.01, "reference_sites_in_r²SCAN": [{"neighbours": "4 As at 2.46 Å", "Bader_charge_e": 1.99}]}], "structure_in_r²SCAN": {"shape": "One Be lies on a 4-fold site of Al, with 3 As at 2.27 Å and 1 Te at 2.54 Å. One Te lies on a 4-fold site of As, with 1 Be at 2.54 Å and 3 Al at 2.67 Å. Those two atoms are 2.54 Å apart.", "largest_force_eV_per_Å": 0.03, "triplet_above_the_closed_shell_at_this_structure_and_k_point_eV": 2.06, "nearest_and_most_shifted_atoms": {"columns": "atom, x, y and z (Å from the defect's middle), Bader charge (e), and initial-state shift (eV; Al 2p, As 3d, Be 1s and Te 3d) from its own site in the perfect crystal, or for one of the defect's own atoms from its reference", "rows": ["Be1 0.735 0.734 -0.734 +1.53 +0.50", "Te2 -0.735 -0.734 0.734 -1.41 -0.52", "As3 1.966 -0.723 -1.968 -2.00 -0.24", "As4 1.966 1.968 0.724 -2.00 -0.24", "As5 -0.724 1.967 -1.966 -2.00 -0.24", "Al6 -2.322 0.712 2.320 +1.97 +0.24", "Al7 -2.322 -2.320 -0.712 +1.97 +0.24", "Al8 0.711 -2.320 2.321 +1.98 +0.24", "Al9 3.425 3.426 -0.596 +1.99 -0.12", "Al10 3.426 0.596 -3.426 +1.99 -0.12", "Al11 0.595 3.426 -3.425 +1.99 -0.12", "Al12 3.424 -2.177 -0.638 +1.99 -0.04", "Al13 3.424 0.638 2.177 +1.99 -0.04", "Al14 0.637 -2.177 -3.425 +1.99 -0.04", "Al15 0.637 3.425 2.177 +1.99 -0.04", "Al16 -2.177 0.638 -3.425 +1.99 -0.04"]}, "references": {"Be_Al(-1)": "One Be lies on a 4-fold site of Al, with 4 As at 2.31 Å.", "Te_As(+1)": "One Te lies on a 4-fold site of As, with 4 Al at 2.69 Å."}, "primitive_cell_Å": ["2.8394 -2.8394 0.0000", "-2.8394 0.0000 -2.8393", "2.8394 2.8394 0.0000"], "supercell_matrix": [[-3, -6, -3], [-3, 0, 3], [-3, 0, -3]], "nearest_image_Å": 17}, "run_times": ["r²SCAN relaxation in VASP, with core levels and a triplet's single point, 3 runs (216 atoms): 787 to 1,161 s each on 16 vCPUs (AMD EPYC, Intel Xeon).", "r²SCAN relaxation of the perfect cell in VASP, with core levels (216 atoms): 472 s on 16 vCPUs (AMD EPYC).", "r²SCAN single point in VASP, and its Bader charges in critic2, 4 runs (216 atoms): 259 to 391 s each on 16 vCPUs (AMD EPYC, Intel Xeon).", "r²SCAN single points without a core hole and with each, in VASP, from a semilocal warm-up, 5 runs (216 atoms): 561 to 1,973 s each on 16 vCPUs (AMD EPYC).", "HSE06 single point without a core hole, in VASP, from a semilocal warm-up, 4 runs (216 atoms): 947 to 1,664 s each on 16 vCPUs (AMD EPYC, Intel Xeon).", "HSE06 single point with a core hole, in VASP, from a semilocal warm-up, 7 runs (216 atoms): 903 to 1,848 s each on 16 vCPUs (AMD EPYC, Intel Xeon).", "PBEsol single points without a core hole and with each, in VASP, from a semilocal warm-up, 5 runs (216 atoms): 235 to 467 s each on 16 vCPUs (AMD EPYC).", "PBEsol single point without a core hole, in VASP, from a semilocal warm-up (216 atoms): 310 s on 16 vCPUs (AMD EPYC)."]}